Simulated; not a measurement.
{"material": "amorphous SiO₂/largely crystalline HfO₂ with an oxide layer of 50% Mg and 50% Nb", "family": "dipole layers between amorphous silica and largely crystalline hafnia", "design": {"dopant": "Nb", "codopant": "Mg", "share": 50}, "added_cations_1e14_per_cm2": {"Mg": 3.63, "Nb": 3.63}, "method": "Learned potentials made this structure. NEP89 quenched the two films, and PET-MAD relaxed them, and then, with every mass set to 25 u, melted the middle of the stack at 5000 K, held it at 3200 K for 4.5 ps, cooled it to 1400 K in 9 ps and then to 100 K, and relaxed it. r²SCAN at 500 eV (PAW, Γ point, dipole correction) then relaxed it for up to 12 steps, towards 0.12 eV/Å. Atoms tagged 0 stayed where the potentials put them, and those tagged 2 moved as one body. The undoped stacks' and crystalline oxides' values were calculated beforehand in the DFT code, with the same PAW files. A threshold shift is the vacuum step of a blank, which is the same stack with a layer of HfO₂, less this stack's.", "check_against_measurements": "This method missed its check: for six elements, differences between mean shifts were 0.32 V off, where 0.25 was allowed and predicting no change gives 0.44. That supports a large change's direction, and not its size. The other quantities are unchecked. No measured shift was compared for Nb.", "limits": "There is no silicon channel, gate metal or fixed charge, and the layer was put at the interface by hand. The potentials have no explicit long-range electrostatics. PET-MAD's energies favour large dipoles more than r²SCAN's do, so it probably exaggerates differences between layers. The slab's free faces can set its gap. The melt's height is fixed by an assumed volume for each oxide, which the added thickness mostly repeats.", "note": "This is one small glass. Its step scatters from glass to glass by 0.6 to 1.2 V, depending on the layer, so only the mean of many is a prediction. A state's shares are as the DFT code divides it among the atoms, and another division would give other shares.", "zero_of_the_shifts": "The blank only adds HfO₂ to HfO₂, which should shift nothing, yet its vacuum step lies 0.26 ± 0.05 V from that of the stack with no layer, for an unknown cause. So the zero of these shifts is unsure by about that much, and those from the blank were mostly more negative than the measured ones. This layer's mean shift is negative from the blank and positive from the stack with no layer, so the calculation doesn't show which way it moves a threshold.", "threshold_shift_of_all_cells_V": {"mean": -0.062, "standard_error": 0.082, "cells": 128, "mean_from_the_stack_with_no_layer": 0.203}, "r2SCAN": {"vacuum_step_hafnia_less_silica_eV": -1.41, "slab_gap_eV": 3.381, "highest_filled_state_shares": {"O": 0.95, "Si": 0.0, "Hf": 0.04, "Nb": 0.0, "Mg": 0.0}, "lowest_empty_state_shares": {"O": 0.32, "Si": 0.01, "Hf": 0.03, "Nb": 0.63, "Mg": 0.01}, "threshold_shift_V": -0.486, "largest_force_left_eV_per_angstrom": 0.086, "dopants": {"Mg": {"effective_coordination_number": 4.51, "oxygen_bond_angstrom": 2.047, "share_of_its_oxygens_on_Si": 0.33, "share_of_its_oxygens_on_Hf": 0.67}, "Nb": {"effective_coordination_number": 4.24, "oxygen_bond_angstrom": 1.88, "share_of_its_oxygens_on_Si": 0.38, "share_of_its_oxygens_on_Hf": 0.44}}, "Si_O_Si_bridges": 43, "oxygens_on_one_Si": 10, "O_O_bonds": 0}, "structure_from_the_learned_potentials": {"cell_angstrom": [10.5, 10.5, 29.0], "elements": "O O O O Si Si O Si Si Si Si O O Si O O O O Si O O O Si O O O Si Si O Si Si Si Si O O O O Si O O O Si O Si O O O O Si O O O O O O Si Si O Si O O O O O Si O O O O Si O O Hf O O O O O O O O O O O O O O Hf O Hf O Hf O O Hf O O O O O Hf Hf O Hf O O O O O Hf O Hf Hf Hf O Hf O Hf O Hf O O O O O O Hf Hf Hf O Hf O O O Hf Hf Hf O O O O Hf Hf O O O Nb O O O O Mg Nb O O O Nb O Nb O Mg O Mg O O Mg", "tags": "1110011010111111010010010010010001010111011110111000001101001110101001011121111211222112221122121211212122222221122212121212111222121121211211121111111111111111111111", "positions_angstrom": [[10.231, 4.546, 9.375], [1.417, 5.924, 13.267], [0.515, 3.603, 13.385], [1.158, 9.436, 7.328], [10.282, 9.322, 8.134], [7.273, 4.474, 11.429], [7.944, 7.899, 13.952], [3.871, 9.848, 6.642], [9.361, 3.704, 13.506], [7.702, 5.45, 6.593], [3.879, 0.174, 9.581], [4.687, 7.188, 11.044], [1.625, 4.408, 11.139], [8.388, 7.749, 15.509], [5.29, 4.859, 14.664], [8.939, 2.155, 13.24], [6.388, 6.367, 6.394], [1.494, 8.915, 11.754], [8.786, 3.986, 8.986], [4.925, 8.612, 6.472], [0.86, 6.794, 10.238], [4.45, 1.598, 8.963], [5.206, 7.167, 7.155], [9.495, 7.908, 11.776], [5.641, 7.363, 8.72], [8.546, 9.056, 5.554], [4.882, 3.875, 13.456], [4.771, 2.083, 7.45], [7.656, 3.997, 5.859], [1.11, 5.235, 9.854], [1.164, 9.407, 5.716], [3.706, 4.853, 8.05], [9.131, 0.048, 5.957], [4.763, 4.994, 9.311], [3.899, 6.18, 7.115], [7.896, 3.513, 10.263], [9.299, 10.493, 7.587], [9.722, 0.749, 13.098], [6.862, 8.557, 11.664], [5.909, 3.994, 12.186], [9.624, 7.906, 7.673], [0.334, 8.19, 10.883], [3.272, 4.001, 13.125], [8.219, 8.605, 12.521], [4.965, 9.813, 10.426], [0.422, 7.996, 5.308], [2.687, 0.48, 10.661], [6.876, 5.856, 10.686], [5.502, 6.309, 9.944], [3.931, 3.467, 7.218], [6.352, 2.299, 7.318], [4.395, 0.877, 6.407], [0.125, 0.099, 5.25], [2.744, 9.601, 5.457], [0.453, 0.8, 12.062], [1.898, 10.494, 12.023], [9.46, 7.758, 6.038], [8.338, 4.2, 17.984], [7.792, 2.586, 6.664], [8.871, 6.288, 5.818], [10.359, 0.331, 14.584], [8.6, 10.164, 12.748], [8.525, 4.644, 12.465], [8.246, 1.367, 5.675], [5.241, 8.653, 11.538], [8.867, 2.793, 7.876], [2.592, 0.271, 13.464], [2.251, 5.004, 8.749], [7.91, 5.144, 8.199], [1.76, 4.434, 12.723], [3.472, 9.816, 8.23], [10.458, 9.269, 9.72], [2.0, 2.603, 18.027], [9.966, 7.281, 15.449], [1.523, 9.482, 23.747], [3.21, 5.984, 20.057], [2.641, 9.81, 16.215], [5.624, 5.068, 17.601], [5.79, 6.024, 19.937], [6.766, 5.984, 23.75], [3.27, 9.44, 20.006], [3.294, 2.592, 20.054], [1.838, 7.732, 21.93], [9.581, 9.487, 23.697], [9.577, 5.991, 23.704], [0.269, 10.425, 17.691], [0.497, 2.332, 19.418], [5.618, 0.734, 23.318], [4.368, 4.241, 21.737], [8.21, 5.987, 22.228], [5.755, 9.593, 19.951], [4.616, 7.766, 19.652], [4.368, 0.734, 21.732], [7.094, 4.236, 21.934], [7.165, 6.163, 18.369], [7.092, 0.735, 21.934], [0.497, 5.933, 19.901], [4.324, 5.994, 23.695], [8.484, 5.886, 20.031], [3.389, 2.152, 16.181], [5.622, 4.236, 23.321], [4.5, 0.825, 19.597], [7.092, 7.736, 21.936], [4.588, 4.362, 19.537], [1.841, 0.734, 21.93], [9.62, 0.736, 21.744], [9.58, 2.485, 23.698], [6.767, 9.486, 23.75], [1.838, 4.238, 21.924], [2.956, 9.483, 22.214], [4.325, 9.487, 23.687], [9.947, 0.6, 19.706], [2.071, 9.335, 18.221], [0.375, 0.734, 23.325], [9.619, 4.238, 21.745], [5.618, 7.735, 23.322], [2.885, 0.782, 18.368], [0.376, 4.234, 23.325], [5.883, 0.663, 17.894], [0.373, 7.733, 23.328], [0.609, 9.46, 19.908], [1.522, 5.98, 23.748], [8.495, 9.49, 20.152], [1.523, 2.488, 23.741], [3.152, 4.3, 18.06], [5.762, 2.664, 19.462], [7.303, 2.325, 18.211], [2.958, 5.985, 22.216], [8.208, 9.486, 22.226], [4.325, 2.486, 23.686], [9.765, 4.228, 19.593], [6.766, 2.485, 23.745], [8.453, 0.587, 18.266], [0.76, 7.683, 18.033], [8.21, 2.485, 22.224], [9.944, 7.73, 19.659], [2.957, 2.487, 22.212], [6.363, 2.857, 16.425], [8.496, 2.494, 20.03], [9.62, 7.732, 21.744], [8.477, 7.812, 18.319], [1.891, 6.0, 18.407], [7.146, 9.449, 18.54], [4.367, 7.734, 21.734], [4.443, 7.604, 15.435], [2.232, 5.958, 16.169], [9.57, 0.407, 16.36], [0.773, 2.1, 16.433], [5.236, 10.363, 15.291], [8.662, 1.969, 16.345], [5.108, 2.332, 13.97], [7.033, 4.667, 15.674], [1.199, 6.826, 14.897], [3.273, 7.632, 18.126], [8.364, 9.312, 16.156], [5.974, 7.858, 18.107], [3.827, 9.104, 14.749], [4.541, 8.944, 12.948], [5.088, 1.664, 15.728], [1.982, 8.3, 14.339], [4.343, 5.786, 16.212], [7.546, 6.552, 16.205], [1.89, 0.964, 15.204], [0.553, 4.391, 17.902], [8.957, 4.271, 14.957], [9.886, 3.574, 16.513]]}, "structure_after_r2SCAN": {"cell_angstrom": [10.5, 10.5, 29.0], "elements": "O O O O Si Si O Si Si Si Si O O Si O O O O Si O O O Si O O O Si Si O Si Si Si Si O O O O Si O O O Si O Si O O O O Si O O O O O O Si Si O Si O O O O O Si O O O O Si O O Hf O O O O O O O O O O O O O O Hf O Hf O Hf O O Hf O O O O O Hf Hf O Hf O O O O O Hf O Hf Hf Hf O Hf O Hf O Hf O O O O O O Hf Hf Hf O Hf O O O Hf Hf Hf O O O O Hf Hf O O O Nb O O O O Mg Nb O O O Nb O Nb O Mg O Mg O O Mg", "tags": "1110011010111111010010010010010001010111011110111000001101001110101001011121111211222112221122121211212122222221122212121212111222121121211211121111111111111111111111", "positions_angstrom": [[10.224, 4.559, 9.394], [1.582, 5.946, 13.212], [0.579, 3.647, 13.382], [1.158, 9.436, 7.328], [10.282, 9.322, 8.134], [7.308, 4.47, 11.401], [7.976, 7.976, 13.889], [3.871, 9.848, 6.642], [9.422, 3.734, 13.456], [7.702, 5.45, 6.593], [3.911, 0.169, 9.559], [4.75, 7.202, 11.051], [1.66, 4.39, 11.121], [8.508, 7.823, 15.413], [5.371, 4.869, 14.603], [9.012, 2.183, 13.184], [6.388, 6.367, 6.394], [1.525, 8.932, 11.745], [8.786, 3.986, 8.986], [4.925, 8.612, 6.472], [0.911, 6.794, 10.229], [4.45, 1.598, 8.963], [5.206, 7.167, 7.155], [9.557, 7.881, 11.759], [5.641, 7.363, 8.72], [8.546, 9.056, 5.554], [4.95, 3.851, 13.428], [4.771, 2.083, 7.45], [7.656, 3.997, 5.859], [1.119, 5.23, 9.856], [1.164, 9.407, 5.716], [3.706, 4.853, 8.05], [9.131, 0.048, 5.957], [4.768, 4.997, 9.308], [3.899, 6.18, 7.115], [7.9, 3.488, 10.247], [9.299, 10.493, 7.587], [9.81, 0.787, 13.028], [6.961, 8.592, 11.558], [5.954, 3.977, 12.147], [9.624, 7.906, 7.673], [0.383, 8.19, 10.866], [3.337, 3.944, 13.098], [8.292, 8.64, 12.449], [5.029, 9.817, 10.357], [0.422, 7.996, 5.308], [2.733, 0.469, 10.631], [6.905, 5.848, 10.66], [5.524, 6.304, 9.937], [3.931, 3.467, 7.218], [6.352, 2.299, 7.318], [4.395, 0.877, 6.407], [0.125, 0.099, 5.25], [2.744, 9.601, 5.457], [0.544, 0.863, 12.004], [1.957, 10.508, 11.99], [9.46, 7.758, 6.038], [8.542, 4.278, 17.883], [7.792, 2.586, 6.664], [8.871, 6.288, 5.818], [10.472, 0.365, 14.498], [8.709, 10.192, 12.649], [8.582, 4.659, 12.407], [8.246, 1.367, 5.675], [5.34, 8.678, 11.468], [8.867, 2.793, 7.876], [2.691, 0.286, 13.405], [2.251, 5.004, 8.749], [7.91, 5.144, 8.199], [1.843, 4.431, 12.698], [3.472, 9.816, 8.23], [10.478, 9.27, 9.717], [2.202, 2.69, 17.909], [10.079, 7.351, 15.307], [1.765, 9.573, 23.635], [3.432, 6.066, 19.944], [2.813, 9.891, 16.133], [5.825, 5.15, 17.502], [6.013, 6.105, 19.843], [7.007, 6.075, 23.638], [3.496, 9.519, 19.891], [3.506, 2.69, 19.938], [2.079, 7.823, 21.818], [9.822, 9.578, 23.586], [9.819, 6.082, 23.593], [0.444, 10.464, 17.586], [0.7, 2.405, 19.31], [5.86, 0.825, 23.207], [4.61, 4.332, 21.625], [8.452, 6.078, 22.116], [5.976, 9.686, 19.847], [4.826, 7.846, 19.54], [4.609, 0.825, 21.62], [7.335, 4.327, 21.822], [7.373, 6.241, 18.277], [7.334, 0.826, 21.822], [0.713, 6.011, 19.799], [4.565, 6.085, 23.583], [8.708, 5.971, 19.926], [3.545, 2.195, 16.134], [5.863, 4.327, 23.21], [4.7, 0.909, 19.49], [7.333, 7.827, 21.825], [4.804, 4.449, 19.428], [2.082, 0.825, 21.818], [9.862, 0.827, 21.632], [9.821, 2.576, 23.587], [7.008, 9.577, 23.638], [2.08, 4.329, 21.813], [3.197, 9.574, 22.102], [4.566, 9.578, 23.575], [10.167, 0.672, 19.599], [2.278, 9.41, 18.114], [0.617, 0.825, 23.213], [9.861, 4.329, 21.633], [5.859, 7.826, 23.211], [3.057, 0.86, 18.302], [0.618, 4.326, 23.214], [6.057, 0.753, 17.781], [0.615, 7.824, 23.216], [0.838, 9.544, 19.81], [1.764, 6.072, 23.636], [8.728, 9.568, 20.038], [1.764, 2.579, 23.629], [3.359, 4.387, 17.942], [5.967, 2.747, 19.366], [7.504, 2.414, 18.123], [3.2, 6.077, 22.105], [8.45, 9.577, 22.114], [4.567, 2.578, 23.574], [9.977, 4.311, 19.486], [7.008, 2.576, 23.634], [8.643, 0.672, 18.178], [0.957, 7.762, 17.926], [8.452, 2.576, 22.113], [10.158, 7.816, 19.549], [3.199, 2.578, 22.1], [6.517, 2.928, 16.354], [8.707, 2.589, 19.923], [9.862, 7.824, 21.632], [8.682, 7.886, 18.222], [2.088, 6.078, 18.304], [7.351, 9.525, 18.433], [4.609, 7.825, 21.622], [4.583, 7.641, 15.356], [2.368, 6.024, 16.084], [9.726, 0.473, 16.284], [0.914, 2.138, 16.347], [5.416, 10.392, 15.248], [8.818, 2.034, 16.255], [5.222, 2.324, 13.951], [7.13, 4.741, 15.616], [1.331, 6.883, 14.814], [3.474, 7.705, 18.018], [8.502, 9.374, 16.078], [6.176, 7.94, 18.012], [4.004, 9.156, 14.679], [4.679, 9.02, 12.884], [5.258, 1.686, 15.721], [2.138, 8.348, 14.293], [4.478, 5.83, 16.137], [7.69, 6.622, 16.123], [2.046, 1.021, 15.125], [0.75, 4.455, 17.792], [9.02, 4.313, 14.898], [10.047, 3.641, 16.412]]}, "run_times": ["melt and quench of 2 cells with the learned potential PET-MAD, 64 runs (166 atoms): 3,460 to 5,289 s each on 4 vCPUs (AMD EPYC).", "r²SCAN relaxation, 128 runs (166 atoms): 103 to 1,461 s each on 16 vCPUs (AMD EPYC, Intel Xeon).", "HSE06 single point, 4 runs (166 atoms): 423 to 511 s each on 16 vCPUs (AMD EPYC)."]}